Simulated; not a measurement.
{"formula": "Ca3Cu2Ge2P4", "space_group": "P-3m1", "property": "one free layer's structure and bands, and the energy to peel it off the crystal", "method": {"name": "r²SCAN+rVV10", "program": "dft", "known_error": "In our tests its exfoliation energies lay within the wide scatter of measurements for three crystals and 35% under the one measurement for a fourth, and of gapless layers only graphene has been compared, whose work function it put 0.3 eV too low."}, "notes": ["The layer's values leave out spin–orbit coupling.", "The layer was relaxed with about 14 Å of vacuum between its images, keeping its symmetry, and wasn't tested for distortions or unstable vibrations. Its cell is converged to about 0.3% by its stress, with any steps made between relaxations in fixed cells.", "The space group and the ground state are the bulk crystal's, as are the sizes of the errors in the later notes, though their warnings about the method hold for the layer too."], "caution": "Some of these results are doubtful; see the notes after them.", "structure": {"free_layer": {"layer_group_in_its_standard_setting": "p-3m1", "cell": {"a": 3.904, "b": 3.904, "gamma": 120.0}, "columns": ["element", "x", "y", "height_Å"], "atoms": [["Ca", 0.0, 0.0, -3.98], ["Ca", 0.0, 0.0, 0.0], ["Ca", 0.0, 0.0, 3.98], ["Cu", 0.3333, 0.6667, -2.005], ["Cu", 0.6667, 0.3333, 2.005], ["Ge", 0.6667, 0.3333, -7.033], ["Ge", 0.3333, 0.6667, 7.033], ["P", 0.3333, 0.6667, -5.834], ["P", 0.6667, 0.3333, -1.992], ["P", 0.3333, 0.6667, 1.992], ["P", 0.6667, 0.3333, 5.834]], "relaxed_in": "r²SCAN+rVV10"}, "bulk_crystal": {"cell": {"a": 3.91, "c": 16.869}, "sites": [["Ca", "1a", 0, 0, 0], ["Ca", "2c", 0, 0, 0.236], ["Cu", "2d", "1/3", "2/3", 0.1189], ["Ge", "2d", "1/3", "2/3", 0.5839], ["P", "2d", "1/3", "2/3", 0.3454], ["P", "2d", "1/3", "2/3", 0.8822]], "relaxed_in": "r²SCAN+rVV10", "starting_structure": "a calculated one from the Open Quantum Materials Database"}}, "values": {"exfoliation_energy_meV_per_Å2": 26.8, "exfoliation_energy_meV_per_atom": 32, "exfoliation_energy_from_a_better_stacking_meV_per_Å2": 52.3, "layer_band_gap_eV": 0.0, "layer_band_overlap_eV": 0.06, "layer_work_function_eV": 3.85, "layer_magnetic_order": "none", "layer_thickness_between_outermost_nuclei_Å": 14.07, "layer_strain_when_freed_percent": -0.2, "layer_spacing_in_the_crystal_Å": 16.87, "shortest_contact_between_layers_Å": 3.62}, "ground_state": {"method": "r²SCAN+rVV10", "program": "dft", "energy_above_hull_meV_per_atom": 90, "magnetic_order": "none"}, "notes_on_the_results": {"notes": ["By an estimate from runs of rigid layers, the crystal would gain 25.5 meV/Å² by sliding its layers to another stacking.", "The layer's bands overlap only slightly, and the method makes gaps too narrow, so the real layer may have one.", "The shortest contact between the crystal's layers is Ge–Ge, which may be partly a chemical bond, unlike those in the van der Waals crystals of our tests."]}, "run_times": {"this_property": ["r²SCAN+rVV10 single point, 8 runs (11 atoms): from 9 s to 33 s (both of those: 784 k-points) on 16 vCPUs (AMD EPYC), summing to 2.0 min.", "r²SCAN+rVV10 single point, 2 runs (11 atoms, 196 k-points, cell with vacuum): 14 to 17 s each on 4 vCPUs (AMD EPYC).", "r²SCAN+rVV10 relaxation in a fixed cell, 3 runs (11 atoms, 196 k-points, cell with vacuum): from 10 s to 10 s (both of those: 4 steps) on 16 vCPUs (AMD EPYC), summing to 30 s.", "r²SCAN+rVV10 single point with band energies, 3 runs (11 atoms, 196 k-points, cell with vacuum): from 11 s (bands at 121 k-points) to 20 s (bands at 273 k-points) on 16 vCPUs (AMD EPYC), summing to 42 s.", "Together these used 54 vCPU-minutes."]}}